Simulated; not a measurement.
{"formula": "W2Mo5", "space_group": "R-3m", "property": "optical response and colour of a metal", "method": {"name": "r²SCAN", "program": "dft", "known_error": "In our tests on 21 metals, its reflectance near 633 nm missed the measured one by 4 percentage points in the median, but by 19 to 28 in copper, TiN and AuAl₂, and in an earlier test by 38 in VN."}, "notes": ["The spectrum is that of independent particles, without local fields or spin–orbit coupling. The free electrons' damping isn't calculated, but taken as 0.1 eV. The transitions between bands are smeared by 0.1 eV, and their lifetimes, which would smooth peaks and dips, are left out.", "A reflectance is a flat surface's at normal incidence, and the colour is that of its mirror reflection in daylight. They and ε are means over polarisations. The film is free-standing and has that mean ε, and the sunlight is AM1.5G. The sphere is far smaller than the wavelength, and a value for a range is a mean over photon energy.", "The lowest plasmon is taken as the first energy at which ε₁ rises through zero with an ε₂ under 2, or under 5 if that zero is sharp. The strongest peak of energy loss can lie far higher. Over 8 eV ε₁ often grazes zero, so the plasmon can be many eV wide, and another zero could have counted. Its energy hasn't been tested against measurement."], "structure": {"cell": {"a": 4.465, "c": 19.123}, "sites": [["W", "6c", 0, 0, 0.4286], ["Mo", "3a", 0, 0, 0], ["Mo", "6c", 0, 0, 0.1429], ["Mo", "6c", 0, 0, 0.2858]], "relaxed_in": "r²SCAN", "starting_structure": "a calculated one from the Alexandria database"}, "values": {"unscreened_plasma_energy_of_free_electrons_eV": 7.7, "least_unscreened_plasma_energy_over_polarisations_eV": 7.62, "polarisation_of_plasmon_and_onset": "none, as they are those of the mean ε", "lowest_plasmon_eV": 10.98, "interband_onset_eV": null, "reflectance_percent": {"450 nm": 60, "550 nm": 58, "633 nm": 59, "650 nm": 58}, "permittivity_at_633_nm": {"ε1": 2.9, "ε2": 30}, "interband_ε2": {"0.5 eV": 23, "0.75 eV": 23, "1 eV": 21, "1.25 eV": 19, "1.5 eV": 21, "2 eV": 29, "3 eV": 24, "5 eV": 28}, "colour_CIELAB": {"L*": 81, "a*": 1, "b*": -1, "C*": 1}, "sunlight_absorbed_by_an_opaque_piece_percent": 35, "daylight_through_a_10_nm_film_percent": 15, "width_of_hyperbolic_range_eV": 0.0, "absorption_of_a_small_sphere_in_water_um2_per_um3": {"400 to 700 nm": 9.2, "700 to 1350 nm": 4.8}, "mean_interband_ε2_from_800_to_2500_nm": 21}, "ground_state": {"method": "r²SCAN", "program": "dft", "energy_above_hull_meV_per_atom": 3, "magnetic_order": "none"}, "notes_on_the_results": {"notes": ["The free electrons' plasma energy is 7.70 eV (7.6 across c and 7.9 along c). The mean ε₁ first rises through zero at 1.49 eV, but with an ε₂ of 23 that is too damped to count as a plasmon. The lowest zero that is sharp, or has little loss, is the plasmon at 10.98 eV.", "Up to 8 eV, the mean ε₂ of the transitions between bands has local peaks of 30 at 1.9 eV and 30 at 4.9 eV. It is already over 1 at 0.3 eV, the lowest energy that is looked at, so no onset is given. A clear window, in which it stays under 1 just above the plasmon, is looked for only where the plasmon lies under 5 eV.", "Between 0.5 and 5 eV, a small sphere of it in water absorbs with its most prominent peak at 1.44 eV, where its cross-section for each volume is 7.1 μm² per μm³ and ε is −2.6 + 22i. By 5 eV that cross-section has risen further, to 18. The sphere's plasmon needs ε₁ near −3.5 and a small ε₂."]}, "run_times": {"this_property": ["r²SCAN single point with independent-particle optics (7 atoms, 675 k-points, 69 empty bands): 15 min on 4 vCPUs (AMD EPYC)."]}}